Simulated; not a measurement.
{"formula": "BaSrGa4O8", "space_group": "Imm2", "property": "lattice thermal conductivity", "of": {"temperature_K": 600}, "method": {"name": "the phonons' Boltzmann equation with three-phonon, four-phonon and isotope scattering, and wave-like tunnelling between branches, on forces from r²SCAN", "program": "The DFT code, phono3py 4.13 and FourPhonon 1.3, with our own scripts for the force constants", "known_error": "In our test of r²SCAN near 300 K on 7 crystals with such strongly damped phonons, it was typically a factor of 1.4 from the measured value, and mostly too low."}, "notes": ["Ba and Sr are ordered here on sites with like surroundings, over which a real sample may mix them at random. The conductivity is the ordered model's. Scattering by disorder is left out, so the disordered alloy's may be several times lower, above all where it mixes unlike masses.", "The conductivity is a mean over directions, for the perfect lattice as it is at 0 K, whether or not that survives to this temperature.", "The force constants were fitted to the forces in 100 randomly displaced supercells, with Born charges found by perturbation theory with r²SCAN.", "The strongest bonds set the cubic forces' share, which says little of a loosely held atom.", "The carriers' medians are weighted by the heat that each mode carries, and that of the free path needn't be the product of the other two. These medians follow whichever modes still carry the heat, so more scattering can raise them.", "Branches are counted from the lowest at each wavevector.", "The phonons' mesh has 630 wavevectors, and a listed mode's share of the heat is that of all its equivalent wavevectors together. The modes nearest Γ also stand for the longer waves that the mesh misses, so their shares, and those of the lowest frequencies, depend on the mesh. The four-phonon rates are sampled at random, so the lifetime and share of a mode that is scattered mostly that way can be far off.", "Tunnelling between branches is in the conductivity, and is left out of the shares of the heat and of the medians.", "An element's sites are numbered in the order in which the structure lists them.", "Wavevectors q are in the reciprocal axes of the conventional cell. After ≡ comes the shortest equivalent one.", "The remaining notes are on the crystal's structure and ground state.", "The gap in r²SCAN is typically 20 to 30% too narrow, by our tests."], "caution": "Some of these results are doubtful; see the notes after them.", "structure": {"cell": {"a": 8.446, "b": 9.281, "c": 5.239}, "sites": [["Ba", "2a", 0, 0, 0], ["Sr", "2b", 0, 0.5, 0.4354], ["Ga", "8e", 0.2068, 0.3324, 0.9613], ["O", "4c", 0.2026, 0, 0.5822], ["O", "4d", 0, 0.3223, 0.0701], ["O", "8e", 0.2131, 0.3319, 0.6098]], "relaxed_in": "r²SCAN", "starting_structure": "a calculated one, made by putting other elements into a structure from the Materials Project or the Crystallography Open Database and relaxing it with the learned potential PET-OMat"}, "values": {"conductivity_W_per_m_K": 1.3, "conductivity_by_axis_W_per_m_K": {"a": 1.3, "b": 1.4, "c": 1.3}, "isotopically_pure_conductivity_W_per_m_K": 1.3, "conductivity_in_100_nm_grains_W_per_m_K": 1.2, "conductivity_by_axis_within_one_100_nm_grain_W_per_m_K": {"a": 1.2, "b": 1.3, "c": 1.1}, "frequency_below_which_heat_is_carried_in_100_nm_grains_cm-1": {"50%": 52, "90%": 283}, "percent_of_heat_by_the_lowest_three_branches_in_100_nm_grains": 63, "lattice_thermal_diffusivity_mm2_per_s": 0.51, "isochoric_heat_capacity_MJ_per_m3_K": 2.62, "heat_carriers": {"median_free_path_nm": 9.8, "median_speed_km_per_s": 2.5, "median_lifetime_ps": 3.5, "percent_of_heat_capacity_that_carries_half_the_heat": 0.52}, "frequency_below_which_heat_is_carried_cm-1": {"50%": 46, "90%": 252}, "percent_of_heat_by_frequency_cm-1": {"0 to 50": 55, "50 to 100": 17, "100 to 150": 9, "150 to 200": 4, "200 to 250": 5, "250 to 300": 3, "300 to 350": 2, "350 to 400": 1, "over 400": 4}, "percent_of_heat_by_branch": {"1": 24, "2": 29, "3": 15, "4": 1, "5": 1, "6": 2, "7 to 42": 28}, "modes_that_carry_the_most_heat": [{"branch": 2, "at": "q = (1/7, 0, 1/9)", "equivalent_wavevectors": 4, "frequency_cm-1": 27, "speed_km_per_s": 2.9, "lifetime_ps": 18, "percent_of_heat": 3.7}, {"branch": 3, "at": "q = (0, 0, 1/9)", "equivalent_wavevectors": 2, "frequency_cm-1": 39, "speed_km_per_s": 5.2, "lifetime_ps": 8.3, "percent_of_heat": 3.5}, {"branch": 2, "at": "q = (0, 0, 1/9)", "equivalent_wavevectors": 2, "frequency_cm-1": 20, "speed_km_per_s": 2.7, "lifetime_ps": 27, "percent_of_heat": 3.1}, {"branch": 1, "at": "q = (0, 1/5, 0)", "equivalent_wavevectors": 2, "frequency_cm-1": 20, "speed_km_per_s": 2.8, "lifetime_ps": 19, "percent_of_heat": 2.4}, {"branch": 1, "at": "q = (1/7, 0, 1/9)", "equivalent_wavevectors": 4, "frequency_cm-1": 25, "speed_km_per_s": 2.7, "lifetime_ps": 12, "percent_of_heat": 2.2}, {"branch": 1, "at": "q = (1/7, 1/5, 0)", "equivalent_wavevectors": 4, "frequency_cm-1": 25, "speed_km_per_s": 2.7, "lifetime_ps": 12, "percent_of_heat": 2.1}, {"branch": 1, "at": "q = (1/7, 0, 0)", "equivalent_wavevectors": 2, "frequency_cm-1": 15, "speed_km_per_s": 2.6, "lifetime_ps": 26, "percent_of_heat": 2.1}, {"branch": 2, "at": "q = (1/7, 1/5, 1/9)", "equivalent_wavevectors": 8, "frequency_cm-1": 33, "speed_km_per_s": 2.7, "lifetime_ps": 6.2, "percent_of_heat": 2.0}], "heat_capacity_weighted_anharmonic_linewidth_percent_of_frequency": 6.7, "cubic_forces_at_classical_thermal_displacements_percent_of_harmonic": 25, "four_phonon_percent_of_heat_carrying_phonons_scattering": 24, "tunnelling_percent_of_conductivity": 39}, "ground_state": {"method": "r²SCAN", "program": "dft", "energy_above_hull_meV_per_atom": 0, "magnetic_order": "none"}, "notes_on_the_results": {"notes": ["The conductivity would be 24% higher without four-phonon scattering, and unchanged in the relaxation-time approximation.", "Our own correction for the longest sound waves, which phono3py's mesh samples poorly, gives 10% of the conductivity.", "The grains' walls are taken to scatter every phonon. The conductivity in grains includes 0.52 W/(m K) of tunnelling, which was calculated again with the walls' scattering added to the modes' widths. The values by axis within one grain include tunnelling.", "Tunnelling isn't calculated again for the mean values without four-phonon scattering and with one isotope of each element, but is held at 0.52 W/(m K).", "By the fitted force constants, the lowest optical mode at Γ is 73 cm⁻¹, moving the atoms mostly along c, with 78% of its kinetic energy on Ba and 11% on Ga; and the lowest mode of the waves that double the cell, at the zone-boundary point q = (0, 0, 1) ≡ (0, 1, 0), is 45 cm⁻¹, with 42% of its kinetic energy on O (29% on O1 and 11% on O3), 36% on Ga and 13% on Sr. A mode can be low because its atoms are heavy, so these shares needn't show which atom is held most loosely.", "At 600 K its phonons are strongly damped. Heat then also shifts their frequencies, which is left out, and can change the value by a third or more.", "A separate calculation of its harmonic spectrum, by frozen waves, found no imaginary mode at its own wavevectors."]}, "run_times": {"this_property": ["Drawing of randomly displaced supercells: 3 s on 4 vCPUs (Intel Xeon).", "r²SCAN single point, 42 runs: from 17 s (42 atoms, 6 k-points) to 25 s (56 atoms, 4 k-points) on 4 vCPUs (AMD EPYC), summing to 14 min.", "r²SCAN single point, 62 runs: from 8 s (70 atoms, 4 k-points) to 21 s (70 atoms, 2×2×2 k-mesh) on 16 vCPUs, summing to 13 min.", "r²SCAN DFPT permittivity and Born charges with their ground state (14 atoms, 45 k-points, further k-points of its own for the field's response): 15 s on 16 vCPUs (AMD EPYC).", "phono3py and FourPhonon, phonon Boltzmann transport with three-phonon scattering and randomly sampled four-phonon processes, after a fit of force constants to given forces (14 atoms, 630 three-phonon q-points): 6.6 min on 16 vCPUs (Intel Xeon).", "Together these used 6.1 vCPU-hours."]}}